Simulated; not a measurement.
{"title": "NF₃ breaking its N–F bond, on bare β-Si₃N₄(0001)", "sort": "an etchant's dissociation", "process": "chemical etching, by neutral molecules or atoms in a vacuum, with no ions, light or solvent", "equation": "the surface + NF₃(g) → 3 F (each on 1 Si) + N (on 1 N), with the surface's Si86–N97 parted, and Si86–N101 and Si89–N99 formed", "notation": "A star marks an atom that is bound to the rest of the solid, a dot a dangling bond, and (g) one molecule or atom in the gas.", "surface": "bare β-Si₃N₄(0001).", "molecules": ["NF₃, nitrogen trifluoride"], "series": [{"series": "A molecule breaks one of its bonds on a bare surface (the surface: bare β-Si₃N₄(0001))", "what_changes": "the etchant", "here": "NF₃"}, {"series": "A molecule breaks one of its bonds on a bare surface (the etchant: NF₃)", "what_changes": "the surface and its site", "here": "bare β-Si₃N₄(0001)"}], "method": {"slab": "The slab was cut from the bulk crystal, with five atomic planes. Its lowest layers are held at the bulk's places, and their cut bonds are capped with H. Its top was annealed with the learned potential PET-MAD-S 1.6, and r²SCAN+rVV10 then chose among several forms. For this record DFT relaxed all but the 60 held atoms of the slab's 123 (Si₄₅N₆₀H₁₈), in a periodic cell of 13.16 by 13.16 Å at 120° (1.50 nm²) that is 25 Å high. The cell's sides and the held atoms' places were set beforehand, with our DFT code, another plane-wave PAW code.", "dft": "Plane-wave PAW DFT in VASP 6.6.1, with a cutoff of 500 eV, the Γ point alone, Gaussian smearing of 0.01 eV and a dipole correction. Each gas is one molecule in a box, at the same cutoff. The PAW datasets are VASP's F_GW_new, H_GW, N_GW_new and Si, whose projectors are applied in real space on slabs. Structures were converged on r²SCAN+rVV10's own forces, to 0.03 eV/Å unless a doubt says otherwise, by our optimiser, in which a learned potential only chooses the next point. Each energy is then a single point from a fresh start, with its total moment held at a whole number. Where a closed shell on a slab had orbitals that polarise easily, or a narrow gap, a start with opposed moments was tried too, and a triplet if that won, if the gap was narrow or, in r²SCAN+rVV10, if one atom had filled and empty levels close together. A molecule with a small gap was tried at other total moments. Other methods began from r²SCAN+rVV10's moments, and on a slab kept an open shell's total. The lowest state is given, and that search can miss a lower one. The values in HSE06-D3(BJ), rev-vdW-DF2 and RPBE are such single points on r²SCAN+rVV10's structures, and not those methods' own minima or saddles. RPBE has no dispersion term, so can put a state that dispersion binds, as it does a large adsorbed molecule, far too high. Short launches in RPBE start each run, seed its spins, and print the charges of r²SCAN+rVV10's orbitals, which they then hold still. Their energies and forces, of which VASP can warn, aren't used. HSE06's exact exchange is on VASP's coarser grid (PRECFOCK = Fast), which by an estimate puts about 1% of such cases off by 0.02 to 0.05 eV, or over 10% of a small value.", "search": "Paths were searched with the potential PET-MAD (PET-MAD-S 1.6, learned from r²SCAN without spin), with D3(BJ) added. From 8 choices of reacting atoms it relaxed 112 poses with the bonds half made, tried to climb from 19 of them to saddles, and drove the bonds from 10 other starts, and found 9 paths, repeats included. One of the lowest paths was then tried in DFT. A lower path, or another reaction altogether, may exist. Any barrier between the gas and the path's start wasn't searched for in DFT. Beside those counts, a second search from 36 new starts, with another learned potential, offered DFT no further path. The lowest product was sought from poses of the whole gas, and then by 203 relaxations in another learned potential, with the fragments set down at random sites or as in like cases' products. DFT relaxed 2 of the forms that those searches gave. The times that are listed leave out those searches' runs on the potentials.", "zero_point_terms": "They are harmonic, from the vibrations of 11 atoms at and around the reacting bonds, with all the others held. DFT's are from central differences of 0.03 Å, which soften the turning of an X–H, so that a free H₂'s or HF's reads up to about 200i cm⁻¹. "}, "known_errors": ["This sort of step hasn't been checked against measurements. Where 17 saddles from the same search were set against experiments, mostly for small molecules on silicon and metals, r²SCAN+rVV10's energy from the gas was off by 0.38 eV on average (70% of their mean size), and too low in 16. These checks, and any counts of repeated searches, are from calculations in our DFT code, another code. The quickest 26 of 28 steps that were searched afresh in both codes had the same sort of outcome, though in one a search found only a part of the path. Their r²SCAN+rVV10 barriers and other energies differed by a mean 0.018 eV (under 2%), and by at most 0.05 eV but for two reaction energies (0.13 and 0.28 eV), whose searches probably found different products. The other 2 weren't compared.", "In a random 44 steps with a whole barrier, a harder search from another seed moved that by a mean 0.04 eV (3%), and lowered no highest saddle by over 0.05 eV, but in two it found only a barrier 0.3 or 0.5 eV (5 or 48%) higher. Of eight with a partial or stray path, it lowered one by 1.05 eV (75% of those barriers' mean). Of 11 with no barrier, it gave a saddle in one. ", "Energies are electronic ones, extrapolated to no smearing, with no zero-point, thermal or entropy terms and no spin–orbit coupling. They hold for this slab and coverage, and the slab's size wasn't varied for this case."], "doubts": ["This is the cleaved face, whose threefold Si and twofold N atoms have states in the gap. The crystal's own narrow channels run straight through the slab, to its held back.", "Some of these results are doubtful; see the notes after them."], "reacting_bonds": {"mechanism_searched": "One N–F bond parts. The halves were drawn towards open atoms of the surface, but are free to end anywhere, or to part further.", "site_and_mechanism": "with F drawn to Si and N to N", "bonds_to_break": ["F125–N124"], "pairs_that_the_search_drew_together": ["Si85–F125", "N100–N124"]}, "outcome": "No barrier was found along this path. DFT followed it downhill to the reacted state. It starts 0.16 eV below the reactants apart, with the gas's nearest atom 3.1 Å from one of the surface's. The gas can also stay whole, as the adsorbed complex, and the barrier from that is unknown. The lowest product found with no other bond of the gas parted is F (on 1 Si) + NF₂ (on 1 N and 1 Si).", "values": [{"quantity": "barrier from the path's start to its end", "definition": "No saddle was found, in r²SCAN+rVV10. The other methods didn't test that.", "eV": {"r²SCAN+rVV10": 0.0}}, {"quantity": "adsorption energy", "definition": "The energy of the adsorbed complex less that of the reactants apart. It's negative where the gas binds, before it reacts. Only places near the reacting sites were searched.", "eV": {"r²SCAN+rVV10": -0.66, "HSE06-D3(BJ)": -0.58, "rev-vdW-DF2": -0.48, "RPBE": 0.13}, "agreement": "The slab's 3 methods with dispersion agree on the sign, and span 0.18 eV, or 27% of r²SCAN+rVV10's value. RPBE, without dispersion, has the opposite sign to r²SCAN+rVV10.", "zero_point_term_to_add_eV": {"r²SCAN+rVV10": 0.07}}, {"quantity": "reaction energy", "definition": "The energy of the path's end less that of the reactants apart. It's negative where the step releases energy. The product is the minimum in which this path ends, and may not be the lowest.", "eV": {"r²SCAN+rVV10": -13.25, "HSE06-D3(BJ)": -13.08, "rev-vdW-DF2": -12.51, "RPBE": -11.79}, "agreement": "The slab's 3 methods with dispersion agree on the sign, and span 0.74 eV, or 6% of r²SCAN+rVV10's value. RPBE, without dispersion, has the same sign as r²SCAN+rVV10.", "zero_point_term_to_add_eV": {"r²SCAN+rVV10": 0.05}}, {"quantity": "reaction energy to the lowest product found, with no further reaction", "definition": "The energy of the same bond's splitting, to the lowest product of a separate search over sites and conformers, which a learned potential proposed and DFT relaxed. No path to that product was calculated. This case's series take this value. In it N124 is bonded to N99, F127, F126 and Si89; F125 is bonded to Si85. The path's own product is lower, but has reacted further.", "eV": {"r²SCAN+rVV10": -5.32, "HSE06-D3(BJ)": -5.14, "rev-vdW-DF2": -5.01, "RPBE": -4.12}, "agreement": "The slab's 3 methods with dispersion agree on the sign, and span 0.31 eV, or 6% of r²SCAN+rVV10's value. RPBE, without dispersion, has the same sign as r²SCAN+rVV10."}], "states": {"about": "All of these are r²SCAN+rVV10's, unless a key names another method. An atom's number is its place in the cell, and a bonded neighbour is any atom within about 1.3 times the sum of the covalent radii, which at a saddle can be a mere contact. Energies count from the surface before the step, with any arriving gas far away. Stiff vibrations are the harmonic ones above 1300 cm⁻¹, of the atoms around the reacting bonds alone. A slab's gap and edges are those of the whole thin slab at its k-points, surface states and underside included, so they aren't the material's own. Where a molecule has no bound empty level, its LUMO is a state of its box. The dipole is the whole cell's, and is positive where its positive end is on top. Bader's charges are from VASP's smooth valence density, in basins that critic2 found, and in tests lay up to 0.23 e from those of our DFT code (about 6% of Si's, and 10% of H's). ", "in_order": [{"state": "the surface before the step", "is": "a minimum", "bonded_neighbours_Å": {"Si85": "N99 1.60, N79 1.70, N94 1.74", "N100": "Si88 1.60, Si64 1.68"}, "bader_charges_e": {"Si85": 2.91, "N100": -2.15}, "gap_eV": {"r²SCAN+rVV10": 2.87, "HSE06-D3(BJ)": 3.77}, "band_edges_from_the_vacuum_eV": {"r²SCAN+rVV10": {"highest_filled": -6.21, "lowest_empty": -3.34}, "HSE06-D3(BJ)": {"highest_filled": -6.76, "lowest_empty": -2.99}}, "dipole_e_Å": -1.16}, {"state": "the arriving gas", "is": "a molecule of NF₃", "lengths_Å": {"F125–N124": 1.38}, "bonded_neighbours_Å": {"N124": "F127 1.38, F126 1.38, F125 1.38", "F125": "N124 1.38"}, "bader_charges_e": {"N124": 0.9, "F125": -0.3}, "homo_lumo_gap_eV": {"r²SCAN+rVV10": 8.01, "HSE06-D3(BJ)": 9.67}}, {"state": "the adsorbed complex", "is": "a minimum off the path, the lowest that was found with the gas whole, which may lie at another site", "energy_eV": -0.66, "lengths_Å": {"F125–N124": 1.37, "N124–Si85": 2.15, "F125–Si85": 2.85}, "bonded_neighbours_Å": {"Si85": "N99 1.61, N79 1.71, N94 1.76, N124 2.15", "N124": "F127 1.35, F126 1.35, F125 1.37, Si85 2.15", "F125": "N124 1.37"}, "bader_charges_e": {"Si85": 2.99, "N124": 0.76, "F125": -0.27, "sum over the atoms from the gas": -0.01}, "gap_eV": {"r²SCAN+rVV10": 2.81, "HSE06-D3(BJ)": 3.72}, "dipole_e_Å": -0.83, "other_bonds_since_the_reactants": "Si85–N124 formed"}, {"state": "the path's start", "is": "no minimum, but the point from which DFT's free relaxation began, as the potential's search placed it", "energy_eV": -0.16, "lengths_Å": {"F125–N124": 1.4, "Si85–F125": 3.41, "N100–N124": 3.26}}, {"state": "the path's end", "is": "a minimum", "energy_eV": -13.25, "lengths_Å": {"F125–N124": 5.43, "Si85–F125": 1.57, "N100–N124": 4.2}, "stiff_vibrations_per_cm": [1709], "bonded_neighbours_Å": {"Si85": "F125 1.57, N79 1.75, N99 1.76, N94 1.84", "N100": "Si88 1.61, Si64 1.66", "N124": "N97 1.10", "F125": "Si85 1.57"}, "bader_charges_e": {"Si85": 3.11, "N100": -2.15, "N124": 0.29, "F125": -0.84, "sum over the atoms from the gas": -2.24}, "gap_eV": {"r²SCAN+rVV10": 1.7, "HSE06-D3(BJ)": 2.88}, "dipole_e_Å": -1.41, "other_bonds_since_the_reactants": "Si86–N101, Si86–F127, Si89–N99, Si90–F126 and N97–N124 formed, and Si86–N97, N124–F126 and N124–F127 parted"}]}, "structures": {"about": "Positions in Å of the reacting groups and the atoms that hold them, with the vacuum along +z. The minima and saddles are r²SCAN+rVV10's. The slab is periodic in its plane, so two bonded atoms may be printed a cell apart.", "the path's start": "Si64 5.08 1.58 11.63; N79 2.02 1.44 11.55; Si85 1.33 2.36 12.80; Si86 -5.25 -1.44 12.79; Si88 3.87 3.77 12.79; Si90 3.87 -3.83 12.79; N94 2.19 3.80 13.26; N97 6.33 -1.42 13.04; N99 -0.25 2.38 13.04; N100 4.65 2.39 13.04; N124 4.08 1.25 16.04; F125 3.05 2.14 15.74; F126 3.37 0.15 16.47; F127 4.55 1.77 17.23", "the path's end": "Si64 5.13 1.63 11.68; N79 1.86 1.38 11.61; Si85 1.14 1.97 13.10; Si86 -3.73 -1.43 13.02; Si88 3.62 3.69 12.76; Si90 3.99 -3.73 13.08; N94 1.91 3.64 13.21; N97 6.25 -1.31 13.13; N99 -0.61 1.76 12.97; N100 4.54 2.40 13.03; N124 6.48 -1.14 14.19; F125 1.64 1.29 14.42; F126 4.40 -2.79 14.29; F127 9.03 -2.25 14.31"}, "notes_on_the_results": {"doubts": ["By the path's end, Si86–N97, N124–F126 and N124–F127 parted too. The search didn't ask for that, and the energies include it."]}, "run_times": ["search for the step's paths with the learned potential PET-MAD and D3(BJ) (127 atoms): 4,376 s on 16 vCPUs (AMD EPYC).", "starts for a second search with the learned potential PET-MAD and D3(BJ) (127 atoms): 660 s on 8 vCPUs (AMD EPYC).", "searches for saddles and their ends with a learned potential, and not DFT (127 atoms): 69 s on one shared H100.", "r²SCAN+rVV10 relaxation in VASP, with the learned potential PET-MAD choosing the steps, 4 runs (123 to 127 atoms): 281 to 597 s each on 32 vCPUs (AMD EPYC, Intel Xeon).", "r²SCAN+rVV10 single point in VASP, after a rough start in RPBE, 6 runs (123 to 127 atoms): 266 to 424 s each on 32 vCPUs (AMD EPYC, Intel Xeon).", "r²SCAN+rVV10 relaxation of a molecule in VASP, with the learned potential PET-MAD choosing the steps (4 atoms): 192 s on 8 vCPUs (AMD EPYC).", "r²SCAN+rVV10 single point of a molecule in VASP, after a rough start in RPBE (4 atoms): 182 s on 8 vCPUs (AMD EPYC).", "r²SCAN+rVV10 search for saddles and their ends in VASP, with the learned potential PET-MAD choosing the steps (127 atoms): 13,375 s on 32 vCPUs (AMD EPYC).", "rev-vdW-DF2 single point in VASP, after a rough start in RPBE, 4 runs (123 to 127 atoms): 175 to 253 s each on 16 vCPUs (AMD EPYC, Intel Xeon).", "RPBE single point in VASP, after a rough start in RPBE, 4 runs (123 to 127 atoms): 120 to 209 s each on 16 vCPUs (AMD EPYC).", "HSE06-D3(BJ) single point in VASP, after a rough start in RPBE, 4 runs (123 to 127 atoms): 385 to 680 s each on 32 vCPUs (AMD EPYC, Intel Xeon).", "rev-vdW-DF2 single point of a molecule in VASP, after a rough start in RPBE (4 atoms): 37 s on 8 vCPUs (AMD EPYC).", "RPBE single point of a molecule in VASP, after a rough start in RPBE (4 atoms): 19 s on 8 vCPUs (AMD EPYC).", "HSE06-D3(BJ) single point of a molecule in VASP, after a rough start in RPBE (4 atoms): 32 s on 8 vCPUs (AMD EPYC).", "r²SCAN+rVV10 force constants by finite differences in VASP, 3 runs (123 to 127 atoms): 2,463 to 7,578 s each on 32 vCPUs (AMD EPYC, Intel Xeon).", "r²SCAN+rVV10 force constants by finite differences in VASP (4 atoms): 621 s on 8 vCPUs (AMD EPYC)."]}